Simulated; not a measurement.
{"material": "amorphous SiO₂/largely crystalline HfO₂ with an oxide layer of 50% P and 50% Y", "family": "dipole layers between amorphous silica and largely crystalline hafnia", "design": {"dopant": "P", "codopant": "Y", "share": 50}, "added_cations_1e14_per_cm2": {"P": 3.63, "Y": 3.63}, "method": "Learned potentials made this structure. NEP89 quenched the two films, and PET-MAD relaxed them, and then, with every mass set to 25 u, melted the middle of the stack at 5000 K, held it at 3200 K for 4.5 ps, cooled it to 1400 K in 9 ps and then to 100 K, and relaxed it. r²SCAN at 500 eV (PAW, Γ point, dipole correction) then relaxed it for up to 12 steps, towards 0.12 eV/Å. Atoms tagged 0 stayed where the potentials put them, and those tagged 2 moved as one body. A threshold shift is the vacuum step of a blank, which is the same stack with a layer of HfO₂, less this stack's. In trials with P alone, no chain of bonds joined the silica to the hafnia in 3 of 16 cells. The shift of such a cell is that of two separate faces with the oxide between them, and not of a bonded gate stack.", "check_against_measurements": "This method missed its check: for six elements, differences between mean shifts were 0.32 V off, where 0.25 was allowed and predicting no change gives 0.44. That supports a large change's direction, and not its size. The other quantities are unchecked. No measured shift was compared for P. Measured with Y alone, in other stacks: −0.14 V for 0.1 nm of its oxide, and −0.22 V for 0.7 nm (Zheng et al., IEEE Transactions on Electron Devices, 2022).", "limits": "There is no silicon channel, gate metal or fixed charge, and the layer was put at the interface by hand. The potentials have no explicit long-range electrostatics. PET-MAD's energies favour large dipoles more than r²SCAN's do, so it probably exaggerates differences between layers. The slab's free faces can set its gap.", "note": "This is one small glass. Its step scatters by about 0.8 V from glass to glass, so only the mean of many is a prediction. A state's shares are as the DFT code divides it among the atoms, and another division would give other shares.", "caution": "Some of these results are doubtful; see the notes after them.", "zero_of_the_shifts": "The blank only adds HfO₂ to HfO₂, which should shift nothing, yet its vacuum step lies 0.26 ± 0.05 V from that of the stack with no layer, for an unknown cause. So the zero of these shifts is unsure by about that much, and those from the blank were mostly more negative than the measured ones.", "threshold_shift_of_all_cells_V": {"mean": -0.352, "standard_error": 0.103, "cells": 126, "mean_from_the_stack_with_no_layer": -0.091}, "r2SCAN": {"vacuum_step_hafnia_less_silica_eV": -2.546, "slab_gap_eV": 3.156, "highest_filled_state_shares": {"O": 0.97, "Si": 0.02, "Hf": 0.01, "Y": 0.0, "P": 0.0}, "lowest_empty_state_shares": {"O": 0.4, "Si": 0.0, "Hf": 0.6, "Y": 0.0, "P": 0.0}, "threshold_shift_V": 0.64, "largest_force_left_eV_per_angstrom": 0.317, "dopants": {"P": {"effective_coordination_number": 3.96, "oxygen_bond_angstrom": 1.54, "share_of_its_oxygens_on_Si": 0.12, "share_of_its_oxygens_on_Hf": 0.44}, "Y": {"effective_coordination_number": 4.91, "oxygen_bond_angstrom": 2.243, "share_of_its_oxygens_on_Si": 0.26, "share_of_its_oxygens_on_Hf": 0.47}}, "Si_O_Si_bridges": 42, "oxygens_on_one_Si": 12, "O_O_bonds": 0}, "structure_from_the_learned_potentials": {"cell_angstrom": [10.5, 10.5, 30.0], "elements": "O O O O O Si O Si O O O O Si O Si O Si O Si O O O O Si O Si Si Si O Si O O O Si O Si Si O Si Si O O Si O O Si O Si O O O O O O O Si Si O O O O Si O O O O O O Si O O Si O Hf O O O O Hf Hf O O Hf O O Hf O O Hf O Hf O O O O O Hf O Hf O O O O O O O Hf O O O Hf Hf Hf O O Hf O Hf Hf O O O Hf Hf Hf O O O O O O Hf Hf Hf O O Hf O O O O O O Hf O Y O O O O O Y P O Y O O P O Y O P O O O O O P", "tags": "000101110101011001100000000101101110000000101101110011000101111110111101122221211211221121212222121122221221211221121212221111222112111211111212111111111111111111111111", "positions_angstrom": [[1.98, 3.914, 7.976], [7.871, 2.614, 8.093], [5.545, 5.747, 6.597], [5.507, 8.394, 10.572], [4.013, 0.08, 6.017], [2.218, 2.139, 11.414], [4.29, 5.313, 10.629], [0.547, 5.806, 11.561], [9.98, 6.447, 5.216], [0.929, 2.904, 11.992], [4.756, 4.007, 8.365], [7.115, 0.992, 11.55], [0.583, 4.335, 8.705], [7.313, 9.807, 9.45], [4.242, 8.81, 11.494], [0.914, 9.46, 8.955], [7.845, 2.907, 6.478], [3.04, 3.058, 10.35], [2.167, 10.318, 9.549], [8.814, 4.104, 5.957], [8.344, 1.584, 5.643], [6.611, 7.559, 8.274], [1.002, 4.284, 5.562], [5.262, 9.753, 6.633], [1.362, 9.98, 6.441], [8.335, 0.04, 6.165], [10.143, 5.045, 6.056], [9.493, 8.235, 12.515], [5.351, 8.254, 6.01], [1.562, 6.334, 17.172], [2.059, 5.717, 12.093], [2.798, 0.661, 8.269], [10.2, 4.979, 12.679], [8.079, 10.479, 10.698], [3.068, 1.67, 12.676], [9.176, 7.733, 5.854], [5.084, 4.227, 6.796], [10.095, 8.07, 7.151], [2.203, 3.553, 6.387], [0.196, 9.522, 7.506], [6.27, 3.27, 6.228], [4.989, 9.603, 8.22], [6.919, 2.616, 11.435], [9.394, 0.018, 7.42], [9.152, 0.936, 9.961], [4.41, 3.833, 9.948], [2.123, 1.965, 6.082], [3.658, 5.836, 12.048], [8.717, 9.324, 11.603], [8.141, 1.267, 15.152], [6.756, 10.362, 6.504], [8.835, 9.25, 5.236], [3.884, 7.428, 12.262], [4.59, 9.877, 12.64], [10.26, 2.956, 8.878], [2.582, 0.539, 6.67], [6.294, 7.138, 6.727], [3.123, 9.322, 10.409], [7.734, 7.048, 6.046], [4.279, 4.939, 13.236], [8.178, 3.23, 10.602], [0.351, 3.632, 13.305], [1.766, 7.542, 16.089], [10.408, 7.293, 11.546], [1.614, 0.898, 10.587], [10.331, 5.324, 7.658], [5.584, 2.931, 10.589], [0.611, 5.168, 10.074], [8.856, 2.412, 9.376], [0.265, 5.376, 17.017], [3.7, 4.014, 5.979], [6.089, 8.822, 9.15], [8.656, 7.296, 21.096], [1.786, 7.368, 23.257], [5.283, 0.685, 24.784], [0.035, 0.998, 22.958], [5.282, 3.492, 24.722], [5.569, 1.687, 21.033], [8.786, 2.118, 23.252], [3.982, 0.629, 14.058], [6.813, 3.302, 12.875], [1.783, 0.685, 24.78], [0.05, 7.034, 20.279], [5.198, 7.926, 21.028], [5.287, 8.745, 24.73], [5.286, 7.369, 23.261], [2.752, 5.196, 17.168], [0.729, 2.296, 18.725], [3.536, 10.034, 24.356], [6.68, 6.456, 18.502], [0.037, 10.036, 24.354], [3.459, 10.206, 19.984], [3.535, 1.0, 22.964], [8.786, 5.933, 24.782], [5.281, 5.932, 24.784], [7.039, 8.777, 22.779], [3.5, 5.136, 21.065], [0.035, 6.252, 22.962], [4.773, 5.717, 17.714], [1.982, 6.803, 21.176], [1.784, 5.932, 24.778], [3.535, 6.252, 22.962], [1.782, 3.492, 24.717], [7.035, 6.253, 22.969], [0.153, 1.333, 15.635], [3.529, 3.522, 22.767], [0.033, 4.781, 24.346], [3.73, 8.508, 17.921], [0.035, 8.772, 22.776], [6.553, 9.6, 19.625], [0.194, 3.36, 20.399], [3.531, 4.782, 24.348], [5.284, 2.118, 23.255], [4.706, 6.729, 16.066], [9.415, 8.121, 18.818], [7.036, 10.035, 24.36], [1.998, 4.19, 20.436], [1.784, 2.117, 23.248], [2.942, 8.112, 19.701], [1.788, 8.743, 24.726], [8.784, 3.494, 24.721], [0.03, 3.523, 22.764], [6.988, 7.702, 20.027], [5.688, 4.054, 14.236], [5.171, 10.157, 20.891], [1.44, 1.739, 21.146], [7.033, 3.526, 22.769], [7.035, 1.003, 22.97], [8.787, 8.744, 24.734], [9.936, 5.182, 19.712], [2.552, 9.979, 14.993], [7.033, 4.783, 24.353], [6.82, 3.211, 20.68], [1.281, 0.449, 19.707], [9.692, 0.065, 19.492], [8.79, 0.686, 24.781], [3.718, 8.447, 15.989], [5.448, 4.608, 20.89], [7.29, 3.513, 18.66], [8.674, 6.562, 15.718], [3.902, 6.255, 19.423], [3.544, 8.776, 22.774], [10.3, 8.98, 13.658], [8.786, 7.371, 23.262], [9.55, 2.72, 13.815], [1.194, 3.397, 16.647], [4.851, 3.634, 18.098], [1.427, 7.038, 18.651], [4.972, 9.942, 15.568], [7.126, 8.367, 15.052], [6.512, 4.109, 16.407], [6.968, 10.293, 16.157], [6.201, 3.096, 17.576], [6.274, 1.626, 17.354], [8.609, 5.195, 17.35], [9.331, 3.268, 16.285], [1.196, 8.993, 20.286], [9.774, 9.567, 18.333], [8.763, 2.664, 21.036], [0.517, 9.552, 15.49], [6.71, 5.884, 14.373], [9.38, 2.116, 15.232], [8.404, 7.227, 13.237], [1.308, 3.754, 14.578], [0.748, 9.758, 17.825], [4.853, 2.307, 14.762], [8.919, 9.794, 17.096], [7.691, 7.022, 14.618]]}, "structure_after_r2SCAN": {"cell_angstrom": [10.5, 10.5, 30.0], "elements": "O O O O O Si O Si O O O O Si O Si O Si O Si O O O O Si O Si Si Si O Si O O O Si O Si Si O Si Si O O Si O O Si O Si O O O O O O O Si Si O O O O Si O O O O O O Si O O Si O Hf O O O O Hf Hf O O Hf O O Hf O O Hf O Hf O O O O O Hf O Hf O O O O O O O Hf O O O Hf Hf Hf O O Hf O Hf Hf O O O Hf Hf Hf O O O O O O Hf Hf Hf O O Hf O O O O O O Hf O Y O O O O O Y P O Y O O P O Y O P O O O O O P", "tags": "000101110101011001100000000101101110000000101101110011000101111110111101122221211211221121212222121122221221211221121212221111222112111211111212111111111111111111111111", "positions_angstrom": [[1.98, 3.914, 7.976], [7.871, 2.614, 8.093], [5.545, 5.747, 6.597], [5.505, 8.368, 10.551], [4.013, 0.08, 6.017], [2.191, 2.161, 11.377], [4.092, 5.458, 10.504], [0.474, 5.878, 11.496], [9.98, 6.447, 5.216], [0.908, 2.968, 11.905], [4.756, 4.007, 8.365], [7.02, 1.103, 11.465], [0.583, 4.335, 8.705], [7.283, 9.842, 9.432], [4.283, 8.866, 11.48], [0.914, 9.46, 8.955], [7.845, 2.907, 6.478], [3.064, 3.072, 10.362], [2.157, 10.335, 9.544], [8.814, 4.104, 5.957], [8.344, 1.584, 5.643], [6.611, 7.559, 8.274], [1.002, 4.284, 5.562], [5.262, 9.753, 6.633], [1.362, 9.98, 6.441], [8.335, 0.04, 6.165], [10.143, 5.045, 6.056], [9.44, 8.291, 12.367], [5.351, 8.254, 6.01], [1.652, 6.275, 16.918], [1.961, 5.966, 12.105], [2.798, 0.661, 8.269], [10.139, 5.032, 12.614], [8.007, 10.574, 10.663], [2.999, 1.641, 12.657], [9.176, 7.733, 5.854], [5.084, 4.227, 6.796], [10.095, 8.07, 7.151], [2.203, 3.553, 6.387], [0.196, 9.522, 7.506], [6.27, 3.27, 6.228], [4.989, 9.603, 8.22], [6.911, 2.74, 11.432], [9.394, 0.018, 7.42], [9.123, 0.991, 9.966], [4.364, 3.942, 9.935], [2.123, 1.965, 6.082], [3.563, 5.956, 11.969], [8.651, 9.466, 11.612], [8.176, 1.17, 15.108], [6.756, 10.362, 6.504], [8.835, 9.25, 5.236], [3.912, 7.518, 12.329], [4.72, 9.946, 12.59], [10.26, 2.956, 8.878], [2.582, 0.539, 6.67], [6.294, 7.138, 6.727], [3.133, 9.381, 10.44], [7.734, 7.048, 6.046], [4.208, 4.951, 13.051], [8.189, 3.314, 10.602], [0.284, 3.666, 13.201], [1.895, 7.49, 15.856], [10.233, 7.311, 11.342], [1.58, 0.926, 10.556], [10.331, 5.324, 7.658], [5.582, 3.192, 10.662], [0.655, 5.163, 10.066], [8.844, 2.463, 9.378], [0.34, 5.343, 16.812], [3.7, 4.014, 5.979], [6.089, 8.824, 9.135], [8.836, 7.088, 20.848], [2.006, 7.109, 22.999], [5.503, 0.426, 24.527], [0.255, 0.739, 22.7], [5.502, 3.233, 24.465], [5.811, 1.519, 20.735], [9.006, 1.859, 22.994], [4.038, 0.672, 13.985], [6.809, 3.313, 12.926], [2.003, 0.426, 24.522], [0.254, 6.892, 20.082], [5.525, 8.0, 20.579], [5.507, 8.486, 24.473], [5.507, 7.11, 23.004], [2.84, 5.145, 16.944], [0.926, 2.126, 18.484], [3.756, 9.774, 24.098], [6.862, 6.409, 18.179], [0.257, 9.776, 24.096], [3.665, 10.023, 19.428], [3.755, 0.74, 22.707], [9.006, 5.673, 24.524], [5.501, 5.672, 24.527], [7.26, 8.518, 22.522], [3.715, 4.896, 20.815], [0.255, 5.992, 22.705], [4.816, 5.803, 17.383], [2.184, 6.62, 20.922], [2.004, 5.672, 24.52], [3.755, 5.993, 22.704], [2.002, 3.233, 24.46], [7.255, 5.994, 22.712], [0.218, 1.279, 15.446], [3.749, 3.262, 22.51], [0.253, 4.522, 24.089], [4.055, 7.898, 17.555], [0.255, 8.513, 22.519], [6.799, 9.546, 18.943], [0.393, 3.165, 20.161], [3.752, 4.523, 24.091], [5.504, 1.858, 22.998], [4.694, 6.468, 15.544], [9.512, 8.009, 18.642], [7.257, 9.776, 24.103], [2.213, 3.937, 20.236], [2.004, 1.858, 22.991], [3.144, 7.895, 19.43], [2.009, 8.484, 24.468], [9.004, 3.234, 24.463], [0.25, 3.264, 22.506], [7.329, 7.671, 19.596], [5.588, 4.157, 14.153], [5.437, 10.064, 20.241], [1.668, 1.506, 20.898], [7.254, 3.267, 22.512], [7.256, 0.744, 22.713], [9.007, 8.485, 24.476], [10.223, 5.019, 19.583], [2.654, 9.876, 14.766], [7.254, 4.523, 24.096], [7.054, 3.068, 20.435], [1.514, 0.273, 19.433], [9.889, -0.08, 19.301], [9.01, 0.427, 24.524], [3.868, 8.275, 15.581], [5.695, 4.445, 20.779], [7.409, 3.505, 18.438], [8.802, 6.635, 15.507], [4.116, 6.076, 19.287], [3.764, 8.516, 22.517], [10.377, 8.903, 13.488], [9.007, 7.112, 23.004], [9.519, 2.695, 13.71], [1.285, 3.328, 16.469], [4.922, 3.706, 18.026], [1.581, 6.958, 18.412], [4.991, 9.929, 15.551], [7.029, 8.296, 15.058], [6.515, 4.132, 16.25], [6.987, 10.239, 16.231], [6.22, 3.144, 17.44], [6.239, 1.659, 17.248], [8.67, 5.144, 17.027], [9.391, 3.182, 16.173], [1.448, 8.845, 20.075], [9.922, 9.442, 18.131], [8.967, 2.445, 20.791], [0.63, 9.51, 15.268], [6.824, 5.841, 14.253], [9.408, 2.038, 15.111], [8.29, 7.365, 13.094], [1.268, 3.79, 14.452], [0.89, 9.575, 17.608], [4.744, 2.419, 14.74], [9.067, 9.687, 16.905], [7.712, 7.05, 14.495]]}, "notes_on_the_results": {"known_limit": "The melt's height was fixed by an assumed volume for each oxide, mostly near its crystal's, so the added thickness largely repeats that input, and says little about which volumes suit a glass. Also, the blank's own HfO₂ opens about two Si–O–Si bridges a cell, and leaves about four more oxygens on one Si, so a gain in bridges against the blank needn't mean that a layer makes any. "}, "run_times": ["melt and quench of 2 cells with the learned potential PET-MAD, 64 runs (168 atoms): 2,067 to 4,628 s each on 4 vCPUs (AMD EPYC, Intel Xeon).", "r²SCAN relaxation, 128 runs (168 atoms): 126 to 1,154 s each on 16 vCPUs (AMD EPYC, Intel Xeon).", "HSE06 single point, 4 runs (168 atoms): 426 to 1,003 s each on 16 vCPUs (AMD EPYC, Intel Xeon)."]}